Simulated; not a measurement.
{"formula": "Al3Np(BO3)4", "space_group": "C2", "property": "relaxed structure and formation energy", "method": {"name": "r²SCAN", "program": "dft", "known_error": "On compounds of Pa to Cm in our tests, with or without rVV10, it missed over 50 measured formation enthalpies by 0.07 to 0.08 eV per atom and 147 volumes by 2.2% on average."}, "notes": ["A learned potential took the relaxation's first steps, and DFT finished it. No distortion of lower symmetry was looked for, except any that an order of spins or orbitals brings, so the crystal may be unstable against one.", "The values with spin–orbit coupling rest on a further run, with no atom moved and the spins started along c. All the others leave it out. With Pa to Cm we haven't tested the coupling's effect on the formation energy against measurement, and it can differ much between functionals and between programs.", "The hull is built from a list of measured and predicted phases of these elements, in the same method. Most of those were relaxed by a learned potential and then loosely by DFT, which in a few left the potential's cell as it was.", "In our tests the cohesive energies of Th to Cm missed by up to 1 eV per atom.", "A label such as Al1 counts that element's sites, in the structure's order.", "Our list of phases has no other structure of this formula, so none was compared.", "A partly filled 5f shell has several states in r²SCAN, and a calculation can end in one that is up to 0.1 eV per atom above the lowest, with another gap and another ranking of the magnetic orders. An order of the 5f electrons can distort a crystal far more here than it really does: in our tests it strained a cubic one by 3.5%.", "The moments on neptunium are the spins alone, without the orbital moment, which opposes the spin and is usually as large or larger. The real moments on neptunium, and their order, may be quite different, or they may vanish.", "Neptunium has no stable isotope, so this crystal is radioactive.", "With spin–orbit coupling a gap in r²SCAN is usually too narrow, so it needn't be nearer the real one than the gap without.", "r²SCAN can choose the wrong magnetic order, or give one to a crystal that really has none."], "caution": "Some of these results are doubtful; see the notes after them.", "values": {"formation_energy_eV_per_atom": -3.014, "energy_above_hull_meV_per_atom": 0, "cohesive_energy_eV_per_atom": 6.71, "band_gap_eV": 1.92, "gap_is_direct": true, "least_direct_gap_eV": 1.92, "density_g_per_cm3": 4.97, "volume_Å3_per_atom": 9.24, "magnetic_order": "ferromagnetic", "kind_of_order_is_decided_in_this_method": false, "net_moment_μB_per_formula_unit": 4.0, "formation_energy_with_spin_orbit_eV_per_atom": -3.002, "band_gap_with_spin_orbit_eV": 1.75, "dimensions_of_bonding": 3, "is_polar": true, "nearest_neighbours_Å": {"B–O": 1.36, "Al–O": 1.84, "Np–O": 2.37}, "neighbours": {"Al1 and Al2": "6 O at 1.84 to 1.97 Å [AlO₆ octahedron, angles 78 to 96°]", "Np": "6 O (2 at 2.37, 2 at 2.40 and 2 at 2.44 Å) [distorted NpO₆ trigonal prism; 2 more O at 2.92 Å]", "B1, B2 and B3": "3 O at 1.36 to 1.40 Å", "O1, O2, O3 and O7": "1 B at 1.39 to 1.40 Å and 2 Al at 1.93 to 1.97 Å", "O4, O5 and O6": "1 B at 1.36 Å, 1 Al at 1.84 to 1.85 Å (B–O–Al 135 to 140°) and 1 Np at 2.37 to 2.44 Å"}, "shortest_distances_of_other_pairs_Å": {"Al–Al": 3.02, "Al–Np": 3.62}, "lowest_mixture_of_other_formulas": [{"formula": "Al4B6O15", "space_group": "R3", "share_of_atoms": 0.664, "formation_energy_eV_per_atom": -2.88, "structure_is_from": "the Materials Project"}, {"formula": "Al8O5(BO4)(BO3)3", "space_group": "C2/m", "share_of_atoms": 0.164, "formation_energy_eV_per_atom": -3.087}, {"formula": "NpO2", "space_group": "Fm-3m", "share_of_atoms": 0.15, "formation_energy_eV_per_atom": -3.689, "structure_is_from": "the Materials Project"}, {"formula": "B6O", "space_group": "R-3m", "share_of_atoms": 0.022, "formation_energy_eV_per_atom": -0.753, "structure_is_from": "the Materials Project"}], "energy_above_that_mixture_meV_per_atom": -25}, "structure": {"cell": {"a": 7.197, "b": 9.427, "c": 5.917, "beta": 112.94}, "sites": [["Al", "2a", 0, 0, 0], ["Al", "4c", 0.2241, 0.3318, 0.5622], ["Np", "2a", 0, 0.54, 0], ["B", "2b", 0, 0.056, 0.5], ["B", "2b", 0, 0.6141, 0.5], ["B", "4c", 0.2242, 0.2729, 0.0621], ["O", "2b", 0, 0.2034, 0.5], ["O", "2b", 0, 0.466, 0.5], ["O", "4c", 0.074, 0.9814, 0.35], ["O", "4c", 0.0948, 0.6825, 0.3717], ["O", "4c", 0.1802, 0.344, 0.2353], ["O", "4c", 0.1973, 0.1313, 0.0233], ["O", "4c", 0.2103, 0.8542, 0.0889]], "relaxed_in": "r²SCAN", "before_relaxation": {"source": "a calculated one from the Alexandria database", "space_group": "R32", "cell": {"a": 9.419, "c": 7.397}, "sites": [["Al", "9d", 0.5561, 0, 0], ["Np", "3a", 0, 0, 0], ["B", "3b", 0, 0, 0.5], ["B", "9e", 0.4415, 0, 0.5], ["O", "9e", 0.5902, 0, 0.5], ["O", "9e", 0.8515, 0, 0.5], ["O", "18f", 0.0338, 0.2207, 0.1928]]}}, "notes_on_the_results": {"notes": ["The crystal's relaxation began in space group R32 with 20 atoms in the primitive cell, and didn't keep that symmetry.", "Through its 6 O, each Al shares edges with 2 Al, and corners with 2 Np and 6 B. Through its 6 O, Np shares corners with 6 Al and 6 B. Through its 3 O, B1 shares corners with 6 Al. Through their 3 O, B2 and B3 each share corners with 4 Al and 2 Np.", "The formation energy is relative to fcc Al, α-Np, α-rhombohedral B and O₂ molecules.", "The magnetic order is undecided, since the lowest states are too close to rank with confidence.", "The gap depends on the order: in r²SCAN and on the same k-points, another state, with opposed spins and no net moment, has a gap that is 0.06 eV wider.", "The band gap is direct, at the zone-boundary point k = (0.5, 0.5, −0.5). Both edges of the gap belong to the majority spin. The valence bands are as high at the zone-boundary point k = (0, 0, 0.5), to within 0.01 eV. r²SCAN puts the filled 5f levels of neptunium too high and the empty ones too low, so the real gap may be much wider than r²SCAN's, as it was by 1.5 to 2 eV in our tests of three dioxides. Here k is in the reciprocal axes of the conventional cell.", "A run with spin–orbit coupling can settle in several states, so it was started both afresh and from the saved density of a run without the coupling. The start from the density gives the values with the coupling, since it ended 173 meV per Np atom below the fresh start, which had a gap of 1.30 eV. These starts can't rule out a still lower state. Each run that read the density was on the DFT code, and its time includes a repeat of the run that saved it."]}, "run_times": {"relaxation_and_ground_state": ["The learned potential PET-OMat, first guess at the structure, which DFT may not use (20 atoms): 10 s on 4 vCPUs (AMD EPYC).", "r²SCAN single point, 4 runs (spin-polarised): from 24 s (20 atoms, 54 k-points, light settings) to 50 s (20 atoms, 4×4×4 k-mesh) on 4 vCPUs (Intel Xeon), summing to 2.5 min.", "r²SCAN single point, 7 runs (spin-polarised): from 28 s (40 atoms, 32 k-points, light settings) to 2.6 min (40 atoms, 120 k-points) on 16 vCPUs (Intel Xeon), summing to 6.5 min.", "r²SCAN relaxation, 6 runs (spin-polarised): from 52 s (20 atoms, 4×4×4 k-mesh, 6 steps) to 18 min (40 atoms, 30 k-points, 10 steps) on 16 vCPUs (Intel Xeon), summing to 46 min.", "r²SCAN relaxation, with its SCF unconverged (40 atoms, 30 k-points, spin-polarised): 3.5 min on 16 vCPUs (Intel Xeon).", "r²SCAN single point with band energies, 3 runs (20 atoms, spin-polarised): from 21 s (36 k-points, bands at 17 k-points) to 2.1 min (245 k-points, bands at 115 k-points) on 16 vCPUs, summing to 3.1 min.", "r²SCAN+SOC single point with band energies, 2 runs (20 atoms, 36 k-points): 1.9 min (bands at 17 k-points) and 6.8 min (with a search for the band edges over many further k-points) on 16 vCPUs (Intel Xeon).", "r²SCAN+SOC single point with band energies, 2 runs (20 atoms, 36 k-points): 4.3 min (bands at 17 k-points) and 26 min (with a search for the band edges over many further k-points) on 4 vCPUs (Intel Xeon).", "Together these used 20 vCPU-hours."]}}